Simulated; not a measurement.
{"formula": "LiBaPO4", "space_group": "P31c", "property": "band gap under pressure", "method": {"name": "r²SCAN, from cells of slightly less and more volume with the shape and atoms relaxed, at 0 K", "program": "dft", "known_error": "In our tests of r²SCAN on nine mostly stiff crystals without moments, the gap's dE/d ln V was on average 1.0 eV from the measured one and its dE/dP 7 meV per GPa, though a soft crystal's error per GPa can be many times that."}, "notes": ["The remaining notes are on the crystal's structure and ground state.", "The gap in r²SCAN is typically 20 to 30% too narrow, by our tests."], "values": {"gap_slope_with_pressure_meV_per_GPa": 41.6, "gap_slope_with_log_volume_eV": -3.04, "least_direct_gap_slope_with_log_volume_eV": -3.04, "hydrostatic_bulk_modulus_GPa": 73.1}, "structure": {"cell": {"a": 5.116, "c": 8.692}, "sites": [["Li", "2b", "1/3", "2/3", 0], ["Ba", "2a", 0, 0, 0.1923], ["P", "2b", "1/3", "2/3", 0.3956], ["O", "2b", "1/3", "2/3", 0.2175], ["O", "6c", 0.0519, 0.3757, 0.4505]], "relaxed_in": "r²SCAN", "starting_structure": "a calculated one from the Open Quantum Materials Database"}, "ground_state": {"method": "r²SCAN", "program": "dft", "energy_above_hull_meV_per_atom": 7, "band_gap_eV": 5.24, "magnetic_order": "none"}, "notes_on_the_results": {"notes": ["With 2% less and more volume (steps of 0.02 in ln V), and the shape and atoms relaxed, the pressure changes by +1.53 and −1.39 GPa, which is a bulk modulus of 73.1 GPa. Each 1% of volume changes a by 0.38% and c by 0.24%.", "The r²SCAN gap changes by +59 meV when squeezed and by −63 meV when stretched, so dE/d ln V is −3.04 eV and dE/dP is 41.6 meV per GPa.", "The gap stays direct, so the least direct gap has nearly the same slope.", "The remaining notes are on the crystal's structure and ground state.", "The crystal's relaxation began in space group Cc with 14 atoms in the primitive cell, and ended within 0.03 Å of the higher symmetry of space group P31c."]}, "run_times": {"this_property": ["r²SCAN relaxation in a fixed cell, 9 runs (14 atoms, 180 k-points): from 16 s (1 step) to 34 s (5 steps) on 16 vCPUs (AMD EPYC), summing to 3.6 min.", "r²SCAN single point with band energies, 3 runs (14 atoms, 48 k-points): from 16 s (bands at 45 k-points) to 20 s (bands at 55 k-points) on 4 vCPUs (AMD EPYC), summing to 54 s.", "Together these used 61 vCPU-minutes."]}}